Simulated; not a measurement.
{"formula": "LaInGeS4", "space_group": "P2_1", "property": "effective masses", "method": {"name": "r²SCAN+rVV10 without spin–orbit coupling or phonons, as the bare bands' conductivity masses, averaged over each edge's carriers at 300 K", "program": "The DFT code and BoltzTraP2 26.3.1", "known_error": "In our tests against HSE06 with spin–orbit coupling, r²SCAN's mean masses were 8% off for the electrons of 12 semiconductors and 13% off for the holes of nine, which were mostly too light."}, "notes": ["A carrier's mass is the harmonic mean over directions.", "The distance to the next band is the least at one k-point, among the states within 0.1 eV of the edge.", "Coordinates of k are in the reciprocal axes of the conventional cell.", "The remaining notes are on the crystal's structure and ground state.", "The gap in r²SCAN+rVV10 is typically 20 to 30% too narrow, by our tests."], "caution": "The crystal's structure or ground state is in some doubt; see the notes after the results.", "structure": {"cell": {"a": 6.658, "b": 6.712, "c": 8.517, "beta": 107.42}, "sites": [["La", "2a", 0.2355, 0, 0.0554], ["In", "2a", 0.2801, 0.0933, 0.5676], ["Ge", "2a", 0.2111, 0.5316, 0.8064], ["S", "2a", 0.0244, 0.2744, 0.2364], ["S", "2a", 0.0147, 0.2599, 0.7778], ["S", "2a", 0.4046, 0.5675, 0.0688], ["S", "2a", 0.4103, 0.5181, 0.6423]], "relaxed_in": "r²SCAN+rVV10", "starting_structure": "a calculated one from the Open Quantum Materials Database"}, "values": {"electron_mass_mₑ": 0.94, "electron_masses_by_direction_mₑ": {"along b": 0.72, "at 16° from a": 0.86, "at 16° from the normal to the ab plane": 1.6}, "electron_density_of_states_mass_mₑ": 1.4, "effective_density_of_conduction_states_at_300_K_per_cm3": 4.1e+19, "conduction_bottom_at": "zone-boundary point k = (0.5, 0, −0.5)", "distance_to_the_next_conduction_band_eV": 0.35, "hole_mass_mₑ": 0.8, "hole_masses_by_direction_mₑ": {"at 3° from c": 0.45, "at 3° from the normal to the bc plane": 1.0, "along b": 1.7}, "hole_density_of_states_mass_mₑ": 1.4, "effective_density_of_valence_states_at_300_K_per_cm3": 4.2e+19, "valence_top_at": "near k = (0, 0.3, 0.5)", "distance_to_the_next_valence_band_eV": 0.06}, "ground_state": {"method": "r²SCAN+rVV10", "program": "dft", "energy_above_hull_meV_per_atom": 126, "magnetic_order": "none"}, "notes_on_the_results": {"notes": ["The remaining notes are on the crystal's structure and ground state.", "The crystal's relaxation moved far from the starting structure."]}, "run_times": {"this_property": ["r²SCAN+rVV10 single point with band energies, 6 runs (14 atoms, 24 k-points): from 13 s (bands at 48 k-points) to 38 s (bands at 320 k-points) on 16 vCPUs (AMD EPYC), summing to 2.6 min.", "r²SCAN+rVV10 single point with band energies (14 atoms, 24 k-points, bands at 1 k-point): 13 s on 4 vCPUs (AMD EPYC).", "BoltzTraP2, band interpolation and Boltzmann transport (14 atoms, 4 bands, 606 irreducible k-points): 22 s on 4 vCPUs (AMD EPYC).", "Together these used 45 vCPU-minutes."]}}